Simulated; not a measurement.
{"formula": "CuAu6In", "space_group": "P4/mmm", "property": "Bader charges", "method": {"name": "r²SCAN, with Bader's analysis of the density", "program": "our DFT code", "known_error": "In our tests on over 100 crystals, our DFT code's and VASP's mean charges of an element differed by 0.01 e in the median, and by about 0.3 e at most, in perchlorates, where our DFT code's match a calculation with all the electrons."}, "notes": ["Sites are numbered by element in the order of the structure's list, and are given only where an element's atoms differ by 0.05 e or more.", "A Bader charge is not an oxidation state: in a salt it's usually smaller, and in an alloy it also counts how the atoms share the space.", "Our own script averages the atoms' charges, and gives any maximum of the density on a bond between two like atoms of a non-metal or metalloid to those atoms.", "Electrons between the atoms, as in an electride, count as an atom's unless the density has a maximum there.", "The values leave out spin–orbit coupling."], "structure": {"cell": {"a": 4.129, "c": 8.106}, "sites": [["Cu", "1a", 0, 0, 0], ["Au", "1c", 0.5, 0.5, 0], ["Au", "1d", 0.5, 0.5, 0.5], ["Au", "4i", 0, 0.5, 0.2375], ["In", "1b", 0, 0, 0.5]], "relaxed_in": "r²SCAN", "starting_structure": "a calculated one from the Alexandria database"}, "values": {"mean_charges_e": {"Cu": 0.41, "Au": -0.22, "In": 0.93}, "charges_of_unlike_sites_e": {"Au1": -0.12, "Au2": -0.33, "Au3": -0.22}, "mean_basin_volumes_Å3": {"Cu": 11.7, "Au": 18.6, "In": 15.2}}, "ground_state": {"method": "r²SCAN", "program": "our DFT code", "energy_above_hull_meV_per_atom": 21, "magnetic_order": "none"}, "run_times": {"this_property": ["Our DFT code, r²SCAN single point with Bader charges (8 atoms, 648 k-points): 24 s on 4 vCPUs (AMD EPYC)."]}}